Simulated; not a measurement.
{"formula": "NaLaScSbO6", "space_group": "Pc", "property": "orbital make-up of the electronic states", "method": {"name": "r²SCAN, with Löwdin's projections of the states", "program": "our DFT code", "known_error": "In our tests on 61 crystals, our DFT code and VASP agreed within 0.05 eV on a centre and 1 point on a share nine times in ten, but another choice of orbitals often changes a share by 10 to 60% of itself, and typically moves a centre by 0.1 eV, or by 0.3 for an early metal's d and 0.7 for a metal's p."}, "notes": ["Our DFT code projects the states on free atoms' orbitals, made orthogonal by Löwdin's method, and our own script averages over energy, so counts and shares are approximate.", "A shell's centre is the mean energy of the middle 80% of its filled states, over all its element's atoms, and its marks are the means around their 10% and 90% points. Its count includes its share of the bonds, so a formally empty shell has one too.", "What a shell has below the lowest energy that is counted, as in the 2s bands of N, O and F, is left out, so its count can be short.", "Energies are from the valence-band top, and states are counted down to −12 eV, or −17 for Sb 5s. A shell may have gaps between its marks, so its centre is a mean and needn't be a level. Weight in a distant band can pull a mark far out, and the centre too.", "The shares of the highest filled and the lowest empty state are means over any states that are degenerate with them. Those within 0.3 eV can differ, since a flatter band nearby can outweigh that state.", "The rest of the states lies in shells that aren't named, such as most elements' outer s, or in no orbital, as between the atoms. Most metals' empty p shells aren't projected on, so their neighbours' counts and shares take in part of that weight.", "The d shells of La and Sc are wide enough to take in part of the neighbours' states, so their weight in the filled states can be too high.", "The f shell of La is empty in the free atom, so its count is mixed in from other states, and its weight in the filled states depends much on the projection.", "r²SCAN puts the empty f levels of La too low, so their share of the lowest empty states can be too high.", "These states are calculated without spin–orbit coupling, which would split Sb 5p.", "The remaining notes are on the crystal's structure and ground state.", "The gap in r²SCAN is typically 20 to 30% too narrow, by our tests."], "structure": {"cell": {"a": 5.594, "b": 5.661, "c": 9.722, "beta": 125.08}, "sites": [["Na", "2a", 0, 0.2245, 0], ["La", "2a", 0.4852, 0.2877, 0.4992], ["Sc", "2a", 0.742, 0.2444, 0.2477], ["Sb", "2a", 0.2441, 0.2464, 0.7493], ["O", "2a", 0.0064, 0.4597, 0.7879], ["O", "2a", 0.0861, 0.0352, 0.2911], ["O", "2a", 0.4125, 0.5256, 0.7076], ["O", "2a", 0.4842, 0.0461, 0.7063], ["O", "2a", 0.5624, 0.2697, 0.9919], ["O", "2a", 0.9193, 0.2316, 0.5061]], "relaxed_in": "r²SCAN", "starting_structure": "a calculated one from the Materials Project"}, "values": {"filled_shells": {"La 5d": {"electrons_per_atom": 1.1, "centre_eV": -2.2, "lower_mark_eV": -4.2, "upper_mark_eV": -0.8}, "La 4f": {"electrons_per_atom": 0.2, "centre_eV": -1.34, "lower_mark_eV": -3.6, "upper_mark_eV": -0.3}, "Sc 3d": {"electrons_per_atom": 1.2, "centre_eV": -2.34, "lower_mark_eV": -4.6, "upper_mark_eV": -0.9}, "Sb 5s": {"electrons_per_atom": 0.7, "centre_eV": -7.29, "lower_mark_eV": -7.8, "upper_mark_eV": -7.1}, "Sb 5p": {"electrons_per_atom": 1.0, "centre_eV": -4.12, "lower_mark_eV": -4.5, "upper_mark_eV": -3.2}, "O 2p": {"electrons_per_atom": 5.0, "centre_eV": -1.68, "lower_mark_eV": -4.3, "upper_mark_eV": -0.3}}, "shares_within_0.3_eV_of_the_valence_band_top_percent": {"O 2p": 96, "La 5d": 1, "Sc 3d": 1, "La 4f": 1, "the rest": 2}, "shares_within_0.3_eV_of_the_conduction_band_bottom_percent": {"Sc 3d": 38, "Sb 5s": 26, "O 2p": 15, "La 4f": 8, "La 5d": 4, "the rest": 9}, "shares_of_the_highest_filled_state_percent": {"O 2p": 97, "La 5d": 1, "the rest": 2}, "shares_of_the_lowest_empty_state_percent": {"Sc 3d": 40, "Sb 5s": 28, "O 2p": 14, "La 4f": 4, "La 5d": 3, "the rest": 10}}, "ground_state": {"method": "r²SCAN", "program": "our DFT code", "energy_above_hull_meV_per_atom": 3, "magnetic_order": "none"}, "run_times": {"this_property": ["Our DFT code, r²SCAN single point with density of states (20 atoms, 100 k-points, 700-point k-mesh for the density of states): 2.0 min on 16 vCPUs (Intel Xeon)."]}}